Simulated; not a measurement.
{"formula": "Ba2Fe2P2N", "space_group": "C2/m", "property": "magnetic ground state among collinear orders", "method": {"name": "r²SCAN", "program": "dft", "known_error": "On insulators without a U in our tests, it told rightly whether a magnet has a net moment or is an antiferromagnet in 124 of 135, missed measured ordered moments by 0.4 μB on average, and gave an order to 9 of 22 that really have none. Its competing phases and elements may have used any of our builds. Put on one zero, their energies agreed within 0.13 meV per atom in nine of ten, but about one magnetic run in fifty ended in another state."}, "notes": ["The moments are spins alone, and a site's is that within a sphere whose radius is about 0.4 of its atom's shortest bond.", "r²SCAN's large moments can open a gap in a chalcogenide or pnictide of Fe, Co or Ni that is really a metal, as FeSe is, though a real gap may also be over twice as wide."], "caution": "Some of these results are doubtful; see the notes after them.", "values": {"magnetic_order": "antiferromagnetic", "kind_of_order_is_decided_in_this_method": true, "net_moment_μB_per_formula_unit": 0.0, "site_moments_μB": {"Fe": [2.67, -2.67]}, "list_of_orders": [{"order": "the ground state's order (spins opposed in half of the Fe–Fe pairs at 3.03 Å, all at 3.70 Å, all at 6.74 Å and all at 7.15 Å)", "energy_meV_per_magnetic_atom": -574}, {"order": "spins opposed in half of the Fe–Fe pairs at 3.03 Å, all at 3.70 Å, all at 6.74 Å and none at 7.15 Å", "energy_meV_per_magnetic_atom": -573}, {"order": "spins opposed in half of the Fe–Fe pairs at 3.03 Å, all at 3.70 Å, none at 6.74 Å and all at 7.15 Å", "energy_meV_per_magnetic_atom": -569}, {"order": "spins opposed in all of the Fe–Fe pairs at 3.03 Å, all at 3.70 Å, all at 6.74 Å and all at 7.15 Å", "energy_meV_per_magnetic_atom": -415}, {"order": "parallel spins", "energy_meV_per_magnetic_atom": 0}]}, "structure": {"cell": {"a": 11.454, "b": 3.992, "c": 7.459, "beta": 122.07}, "sites": [["Ba", "4i", 0.447, 0, 0.6922], ["Fe", "4i", 0.1799, 0, 0.0649], ["P", "4i", 0.2002, 0, 0.7648], ["N", "2a", 0, 0, 0]], "relaxed_in": "r²SCAN", "starting_structure": "a calculated one from the Alexandria database"}, "ground_state": {"method": "r²SCAN", "program": "dft", "energy_above_hull_meV_per_atom": 0}, "notes_on_the_results": {"notes": ["By their coarse meshes of k-points, the list's energies can be several meV off.", "Spins are opposed in half of the Fe–Fe pairs at 3.03 Å and in all at 3.70 Å. The pairs that N bridges at over 140° are Fe–N–Fe at 3.70 Å (180°), all opposed.", "This is the lowest state found from 30 collinear starts. The list's distances and energies, per Fe, are from rougher runs with fewer k-points, on one structure close to the final one. With the two compared states relaxed and with the full k-points, this state lies 550 meV per Fe below parallel spins. The list leaves out further states, from −312 up. In the list, the states at −415 and 0 are metals.", "In its magnetic order, a distortion shifts atoms by up to 0.03 Å, which is averaged out in the structure that is given."]}}